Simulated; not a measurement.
{"formula": "Cr2TiS4", "space_group": "Cm", "property": "a calculation that gave no result", "of": {"calculation": "magnetocrystalline anisotropy", "settings": {"functional": "r2SCAN", "self-consistent": false}}, "method": {"name": "magnetocrystalline anisotropy, for the crystal as relaxed in r²SCAN", "program": "dft"}, "notes": ["The remaining notes are on the crystal's structure and ground state.", "r²SCAN can choose the wrong magnetic order, or give one to a crystal that really has none."], "caution": "The crystal's structure or ground state is in some doubt; see the notes after the results.", "structure": {"cell": {"a": 12.851, "b": 3.465, "c": 5.984, "beta": 116.51}, "sites": [["Cr", "2a", 0, 0, 0], ["Cr", "2a", 0.26, 0, 0.2762], ["Ti", "2a", 0.5201, 0, 0.5558], ["S", "2a", 0.1367, 0, 0.8288], ["S", "2a", 0.3824, 0, 0.7342], ["S", "2a", 0.6244, 0, 0.2954], ["S", "2a", 0.892, 0, 0.2481]], "relaxed_in": "r²SCAN", "starting_structure": "a calculated one from the Materials Project"}, "ground_state": {"method": "r²SCAN", "program": "dft", "energy_above_hull_meV_per_atom": 21, "magnetic_order": "antiferromagnetic"}, "notes_on_the_results": {"notes": ["The anisotropy is not settled, since the spins' response to spin–orbit coupling comes out unstable. An unstable response may be the method's fault, or the calculated collinear order may be no minimum.", "The remaining notes are on the crystal's structure and ground state.", "Another structure of this formula, one from the Materials Project in space group C2/m, lies 10 meV per atom below the crystal.", "Calculated moments can open a gap as narrow as this crystal's in one that is really a metal, as r²SCAN's do in TaSe₂, though a real gap may also be wider."]}, "run_times": {"this_calculation": ["r²SCAN single point with force-theorem magnetic anisotropy, stopped by an error, 3 runs (14 atoms, 70 k-points, spin-polarised): 46 to 97 s each on 16 vCPUs, summing to 3.6 min."]}}